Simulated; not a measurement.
{"formula": "CuGaS2", "space_group": "I-42d", "property": "relaxed structure and ground state", "method": {"name": "r²SCAN+D3", "program": "dft", "in_general": "The crystal is relaxed with density functional theory in a plane-wave PAW code, using r²SCAN+D3, with spin. That is r²SCAN, a meta-GGA functional, with the D3(BJ) correction for dispersion forces. DFT starts from a learned potential's guess (PET-MAD or PET-OMat) where that lies near the starting structure, and from the starting structure too where the guess goes far. A few collinear magnetic orders are tried wherever a moment survives, and the relaxation keeps the starting symmetry unless such an order lowers it. All this is at 0 K, for perfectly ordered crystals, without zero-point energy, spin–orbit coupling or a Hubbard U. D3 adds an attraction between pairs of atoms, whose strength goes by their elements and their numbers of neighbours. It is used with Becke–Johnson damping and without its three-body term. D4 has one, but its pair terms differ too, since they depend on charges and have other fitted numbers. In the binding between layers, chains or molecules, that difference outweighed the triples in about half of 38 crystals that we compared. For some elements the pairs' strength can change abruptly with the number of neighbours, which put steps of up to 75 meV per atom in the energies of their measured crystals as we scaled the cells. Such steps turned up with Cr, Mn, Fe, Co, Ni, Ge, Mo, Tc, Ru, Pd, In, Sn, W, Re, Tl and Pb, though seldom with some of them."}, "values": {"volume_Å3_per_atom": 18.3, "density_g_per_cm3": 4.48, "formation_energy_eV_per_atom": -0.709, "band_gap_eV": 1.34, "least_direct_gap_eV": 1.34, "magnetic_order": "none"}, "structure": {"cell": {"a": 5.291, "c": 10.459}, "sites": [["Cu", "4a", 0, 0, 0], ["Ga", "4b", 0, 0, 0.5], ["S", "8d", 0.2495, 0.25, 0.125]], "relaxed_in": "r²SCAN+D3", "starting_structure": "a measured one from the Crystallography Open Database", "before_relaxation": {"space_group": "I-42d", "cell": {"a": 5.347, "c": 10.474}, "sites": [["Cu", "4a", 0, 0, 0], ["Ga", "4b", 0, 0, 0.5], ["S", "8d", 0.2538, 0.25, 0.125]]}}, "measured": ["Measured at an unlisted temperature: a = 5.347 Å and c = 10.474 Å (Abrahams and Bernstein, The Journal of Chemical Physics, 1973; COD 9009886). The relaxed volume is 2.2% smaller. In the measured cell, the relaxed fractional coordinates put every atom within 0.03 Å of its measured place."], "notes_on_the_results": {"notes": ["Relaxed CuGaS₂: space group I-42d, 8 atoms in the primitive cell, 18.30 Å³ per atom, 4.48 g/cm³", "Neighbours: Cu has 4 S at 2.28 Å [CuS₄ tetrahedron]. Ga has 4 S at 2.28 Å [GaS₄ tetrahedron]. S has 2 Cu at 2.28 Å and 2 Ga at 2.28 Å. The shortest Cu–Cu distance is 3.72 Å, Cu–Ga 3.72 Å and Ga–Ga 3.72 Å.", "Formation energy: −0.709 eV per atom, from fcc Cu (space group Fm-3m), α-Ga (space group Cmce) and orthorhombic S₈ (space group Fddd).", "Magnetism: no moments survive from a start with parallel spins.", "Band gap (r²SCAN+D3): 1.34 eV, direct, at Γ."]}, "run_times": {"this_calculation": ["r²SCAN+D3 single point, 2 runs (8 atoms): 6 s (245 k-points) and 12 s (75 k-points, spin-polarised) on 4 vCPUs (Intel Xeon).", "r²SCAN+D3 relaxation (8 atoms, 75 k-points, 5 steps): 66 s on 4 vCPUs (Intel Xeon).", "r²SCAN+D3 single point with band energies, 2 runs (8 atoms, 75 k-points): 5 s (bands at 3 k-points) and 8 s (bands at 61 k-points) on 4 vCPUs (AMD EPYC).", "s-dftd3, D3 dispersion energies at several volumes (8 atoms): 2 s on 4 vCPUs (AMD EPYC).", "Together these used 6.6 vCPU-minutes."]}}